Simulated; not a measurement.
{"formula": "Zr6In2C", "space_group": "P4/mmm", "property": "plasma frequency and Fermi velocity", "method": {"name": "r²SCAN", "program": "The DFT code and BoltzTraP2 26.3.1", "known_error": "In our tests on 28 metals, its plasma frequencies missed the measured ones by 13% in the median and were mostly too high, most of all in the magnets Fe and FeSn, at 1.7 and 2.6 times the measured."}, "notes": ["BoltzTraP2 interpolated the bands from 1325 irreducible k-points. The sums over the Fermi surface are at 300 K, without spin–orbit coupling. The plasma frequency is Drude's, unscreened. All electrons are taken to have one mean free path λ, which isn't calculated. Correlations that make electrons heavier are left out.", "These are the figures of the magnetic order that is given, and can change much with that order."], "caution": "The crystal's structure or ground state is in some doubt; see the notes after the results.", "values": {"plasma_frequency_eV": 2.81, "rms_fermi_velocity_1e5_m_per_s": 2.86, "resistivity_times_mean_free_path_1e-16_ohm_m2": 19.4}, "structure": {"cell": {"a": 4.562, "c": 8.9}, "sites": [["Zr", "2e", 0, 0.5, 0.5], ["Zr", "2f", 0, 0.5, 0], ["Zr", "2g", 0, 0, 0.2592], ["In", "2h", 0.5, 0.5, 0.2502], ["C", "1a", 0, 0, 0]], "relaxed_in": "r²SCAN", "starting_structure": "a calculated one, made by putting other elements into a structure from the Materials Project or the Crystallography Open Database and relaxing it with the learned potential PET-OMat"}, "ground_state": {"method": "r²SCAN", "program": "dft", "energy_above_hull_meV_per_atom": 39, "magnetic_order": "antiferromagnetic"}, "notes_on_the_results": {"notes": ["On their own k-mesh, these sums have 0.76 states per eV and atom at the Fermi level.", "The resistivity times λ is 19.7 × 10⁻¹⁶ Ω m² in the ab plane and 18.9 along c, with a harmonic mean of 19.4.", "The remaining notes are on the crystal's structure and ground state.", "DFT often gives a metal weak moments that the real one lacks, so this one's may not be real."]}, "run_times": {"this_property": ["r²SCAN single point with band energies, 8 runs (9 atoms, 486 k-points, spin-polarised): from 22 s (bands at 82 k-points) to 50 s (bands at 320 k-points) on 16 vCPUs (AMD EPYC), summing to 4.9 min.", "BoltzTraP2, band interpolation and Boltzmann transport, 4 runs (9 atoms, 12 bands): from 4 s (82 irreducible k-points) to 16 s (1,325 irreducible k-points) on 4 vCPUs (AMD EPYC), summing to 29 s.", "Together these used 80 vCPU-minutes."]}}